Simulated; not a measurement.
{"formula": "HfSiO4", "space_group": "I4_1/amd", "property": "point defect", "of": {"defect": "Cl on O's site"}, "method": {"name": "HSE06 supercell at one k-point, with the atoms relaxed from where r²SCAN left them after a search in PBEsol, and corrected for its size, with r²SCAN's changes of energy in a larger supercell of 252 atoms", "program": "VASP 6.6.1, with our DFT code for the band gap and the permittivities, and pydefect 0.10.1 for the correction", "known_error": "Twenty donors' levels were 0.13 eV from measured ones on average, but the eight deeper than 0.1 eV were 0.3 off and the worst 1.2; those tests had no larger supercell and no relaxation in the hybrid."}, "notes": ["Charges from +1 to −1 were calculated, in a supercell of 96 atoms whose images lie 11.1 Å apart. There, at one mean-value k-point, away from Γ, VASP relaxed nine defect structures with PBEsol, and then, with r²SCAN, the best at each charge that the defect held. A relaxation stops, often at its first step in the second functional, once it is predicted to gain under 4 meV more in the first or 8 meV in the second, and that gain is counted. One that runs out of steps may have up to 50 meV left. The size correction (after Kumagai and Oba) uses a static permittivity of 11.6.", "The remaining notes are on the crystal's structure and ground state.", "The gap in r²SCAN is typically 20 to 30% too narrow, by our tests."], "caution": "Some of these results are doubtful; see the notes after them.", "structure": {"origin_choice": 2, "cell": {"a": 6.582, "c": 5.971}, "sites": [["Hf", "4a", 0, 0.75, 0.125], ["Si", "4b", 0, 0.25, 0.375], ["O", "16h", 0, 0.0654, 0.1949]], "relaxed_in": "r²SCAN", "starting_structure": "a measured one from the Crystallography Open Database"}, "values": {"stable_charges": null, "transition_levels": null}, "ground_state": {"method": "r²SCAN", "program": "our DFT code", "energy_above_hull_meV_per_atom": 0, "magnetic_order": "none"}, "notes_on_the_results": {"notes": ["VASP then relaxed the perfect cell and four of the defect's structures in HSE06, on the same lattice. The perfect cell's atoms moved by up to 0.01 Å, which gained 0.01 eV, and the defect's structures were given the same moves beforehand. The valence-band top is the perfect cell's highest level, moved by r²SCAN's step from its k-point to the true top. The gap of 7.23 eV is HSE06's by our DFT code on r²SCAN's structure, less the 0.01 eV by which relaxing narrowed it at the cell's k-point. These values leave out spin–orbit coupling, which hardly changes the ground state's gap.", "With r²SCAN, VASP also relaxed the states that are stable or nearly so in a larger supercell, of 252 atoms whose images lie 14.5 Å apart, and corrected them likewise. That changed their energies by −0.08 eV at +1, −0.10 eV at 0 and −0.08 eV at −1. HSE06 wasn't run in that cell, and its energies at those charges are given the same changes.", "Its levels in HSE06 aren't settled, since not every run finished soundly.", "Counting from the valence-band top, the study from r²SCAN's energies, in HSE06's gap of 7.24 eV on r²SCAN's structure, has (+1/−1) at 5.03 eV.", "These further numbers aren't settled. By HSE06's own states, at +1, 0 and −1, (+1/−1) lies 2.17 eV below the conduction-band bottom, and the metastable (+1/0) lies 1.83 eV below the conduction-band bottom."]}, "run_times": {"this_property": ["Our DFT code, r²SCAN single point (12 atoms, 4×4×4 k-mesh): 4 s on 4 vCPUs (AMD EPYC 9R45).", "Our DFT code, HSE06 single point with band energies (12 atoms, 45 k-points, bands at 6 k-points): 41 s on 16 vCPUs (AMD EPYC).", "Our DFT code, r²SCAN single point with band energies (12 atoms, 192 k-points, bands at 4 k-points): 10 s on 4 vCPUs (AMD EPYC).", "Our DFT code, r²SCAN DFPT Γ-point phonons, permittivity and Born charges with their ground state (12 atoms, 4×4×4 k-mesh, further k-points of its own for the field's response): 31 s on 4 vCPUs (AMD EPYC 9R45).", "pydefect, finite-size charge corrections, 15 runs: 2 to 3 s each on 4 vCPUs (AMD EPYC), summing to 38 s.", "Its runs, timed or not, include those on the perfect crystal, and the semilocal search for the defect's structures."]}}